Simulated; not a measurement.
{"formula": "Ba2PtGa3", "space_group": "Pmm2", "property": "relaxed structure and formation energy", "method": {"name": "r²SCAN", "program": "our DFT code", "known_error": "On alloys and other crystals with few anions or none in our tests, it missed measured formation enthalpies by 0.05 eV per atom and volumes by 1.5% on average. Its competing phases and elements may have used any of our builds. Put on one zero, their energies agreed within 0.13 meV per atom in nine of ten, but about one magnetic run in fifty ended in another state."}, "notes": ["A learned potential took the relaxation's first steps, and DFT finished it. No distortion of lower symmetry was looked for, except any that an order of spins or orbitals brings, so the crystal may be unstable against one.", "The values with spin–orbit coupling rest on a further run, with no atom moved and the spins started along c. All the others leave it out. In our tests on six compounds, our DFT code and VASP differed by 0.01 eV per atom on average in the coupling's effect on the formation energy.", "The hull is built from a list of measured and predicted phases of these elements, in the same method. Most of those were relaxed by a learned potential and then loosely by DFT, which in a few left the potential's cell as it was.", "In our tests the cohesive energies of 22 transition metals missed by 0.4 eV per atom on average, and a compound carries its elements' errors in proportion.", "The states at the Fermi level are averaged over about 0.1 eV.", "A label such as Ba1 counts that element's sites, in the structure's order.", "The formation energy is relative to bcc Ba, fcc Pt and α-Ga.", "Our list of phases has no other structure of this formula, so none was compared."], "caution": "Some of these results are doubtful; see the notes after them.", "values": {"formation_energy_eV_per_atom": -0.679, "energy_above_hull_meV_per_atom": 70, "cohesive_energy_eV_per_atom": 3.72, "band_gap_eV": 0.0, "states_at_fermi_level_per_eV_per_atom": 0.45, "unenhanced_sommerfeld_coefficient_mJ_per_K2_per_mol_of_atoms": 1.05, "density_g_per_cm3": 6.79, "volume_Å3_per_atom": 27.67, "magnetic_order": "antiferromagnetic", "kind_of_order_is_decided_in_this_method": true, "net_moment_μB_per_formula_unit": 0.0, "formation_energy_with_spin_orbit_eV_per_atom": -0.667, "band_gap_with_spin_orbit_eV": 0.0, "states_at_fermi_level_with_spin_orbit_per_eV_per_atom": 0.51, "dimensions_of_bonding": 3, "is_polar": true, "nearest_neighbours_Å": {"Ga–Ga": 2.53, "Pt–Ga": 2.53, "Ba–Ga": 3.5, "Ba–Pt": 3.5}, "neighbours": {"Ba1": "2 Pt at 3.50 Å, 10 Ga (4 at 3.52, 4 at 3.58 and 2 at 3.62 Å) and 4 Ba (2 at 4.30 and 2 at 4.39 Å)", "Ba2": "8 Ga (2 at 3.50, 4 at 3.56 and 2 at 3.58 Å), 4 Pt at 3.52 Å and 4 Ba (2 at 4.30 and 2 at 4.39 Å)", "Pt": "3 Ga (2 at 2.53 and 1 at 2.54 Å) and 6 Ba (2 at 3.50 and 4 at 3.52 Å)", "Ga1": "2 Ga at 2.53 Å, 1 Pt at 2.54 Å and 6 Ba (4 at 3.56 and 2 at 3.62 Å)", "Ga2": "2 Pt at 2.53 Å, 1 Ga at 2.59 Å and 6 Ba (2 at 3.50 and 4 at 3.52 Å)", "Ga3": "3 Ga (2 at 2.53 and 1 at 2.59 Å) and 6 Ba at 3.58 Å"}, "lowest_mixture_of_other_formulas": [{"formula": "BaGa2", "space_group": "P6/mmm", "share_of_atoms": 0.5, "formation_energy_eV_per_atom": -0.577, "structure_is_from": "the Materials Project"}, {"formula": "BaPtGa", "space_group": "P2_13", "share_of_atoms": 0.5, "formation_energy_eV_per_atom": -0.92, "structure_is_from": "OQMD"}], "energy_above_that_mixture_meV_per_atom": 70}, "structure": {"cell": {"a": 4.386, "b": 4.939, "c": 7.665}, "sites": [["Ba", "1a", 0, 0, 0], ["Ba", "1c", 0.5, 0, 0.483], ["Pt", "1b", 0, 0.5, 0.3239], ["Ga", "1b", 0, 0.5, 0.6553], ["Ga", "1d", 0.5, 0.5, 0.1593], ["Ga", "1d", 0.5, 0.5, 0.821]], "relaxed_in": "r²SCAN", "before_relaxation": {"source": "a calculated one from the Alexandria database", "space_group": "Pmm2", "cell": {"a": 4.427, "b": 4.924, "c": 7.786}, "sites": [["Ba", "1a", 0, 0, 0], ["Ba", "1c", 0.5, 0, 0.4844], ["Pt", "1b", 0, 0.5, 0.3257], ["Ga", "1b", 0, 0.5, 0.6557], ["Ga", "1d", 0.5, 0.5, 0.1601], ["Ga", "1d", 0.5, 0.5, 0.8224]]}}, "notes_on_the_results": {"notes": ["Only some starts reach its moments, and DFT often gives such a metal moments that the real one lacks, so this one's may not be real."]}, "run_times": {"relaxation_and_ground_state": ["The learned potential PET-MAD, first guess at the structure, which DFT may not use (6 atoms): 17 s on 4 vCPUs (AMD EPYC).", "Our DFT code, r²SCAN single point, 10 runs: from 8 s (6 atoms, 192 k-points, light settings) to 90 s (12 atoms, 96 k-points, spin-polarised, light settings) on 4 vCPUs (AMD EPYC), summing to 6.3 min.", "Our DFT code, r²SCAN single point, 3 runs (spin-polarised): from 22 s (6 atoms, 576 k-points) to 40 s (12 atoms, 288 k-points) on 16 vCPUs (AMD EPYC), summing to 90 s.", "Our DFT code, r²SCAN relaxation, 4 runs (6 atoms): from 14 s (540 k-points, 4 steps) to 37 s (576 k-points, spin-polarised, 5 steps) on 16 vCPUs (AMD EPYC), summing to 1.7 min.", "Our DFT code, r²SCAN single point with band energies (12 atoms, 288 k-points, bands at 136 k-points, spin-polarised): 70 s on 16 vCPUs (AMD EPYC).", "Our DFT code, r²SCAN single point with density of states (12 atoms, 64 k-points, 512-point k-mesh for the density of states, spin-polarised): 22 s on 16 vCPUs (AMD EPYC).", "Our DFT code, r²SCAN+SOC single point with density of states (12 atoms, 64 k-points, 512-point k-mesh for the density of states): 71 s on 16 vCPUs (AMD EPYC).", "Together these used 2.0 vCPU-hours."]}}